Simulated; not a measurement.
{"formula": "Ca3(BH4)3(BO3)", "space_group": "Cmc2_1", "property": "Seebeck coefficient against doping and temperature", "of": {"carriers": "electrons"}, "method": {"name": "Boltzmann equation at a constant relaxation time, on HSE06's bands with spin–orbit coupling, as our own script fitted them to its levels and r²SCAN's", "program": "The DFT code and BoltzTraP2 26.3.1", "known_error": "In our only tests with gaps over 1 eV in r²SCAN, on three oxides and TiCoSb, whose gaps reach 2.2 eV, it fell short of all 14 measured coefficients, typically by a third. Our checks add no k-points between the lines that a note describes, so a value can occasionally be off by several times what they show, above all where many bands cross near an edge, as in a supercell."}, "notes": ["Each mass is that of one parabolic band with as many electrons and the same conductivity or Seebeck coefficient.", "The values without an axis are for grains of all orientations side by side.", "While one sign of carrier conducts, the coefficient depends on how the relaxation time changes with energy, and not on its length. The second set of values has scattering in proportion to the density of states, which in doped crystals missed measurements by more, nearly always falling short, and sometimes had the wrong sign.", "The highest power factor is sought among the dopings of 10¹⁷ to 10²¹ per cm³ that give the coefficient the carriers' own sign, and leave the Fermi level within 0.5 eV of the gap.", "Doping only moves the Fermi level in the static crystal's bands, which is crude at 10²¹ per cm³. Phonon drag and polarons are left out, and whether the crystal can be so doped or so heated isn't calculated.", "The remaining notes are on the crystal's structure and ground state.", "The gap in r²SCAN is typically 20 to 30% too narrow, by our tests."], "values": {"net_doping_per_cm3": [1e+18, 1e+19, 1e+20, 1e+21], "seebeck_coefficient_microvolt_per_K": {"300 K": [-483, -288, -117, -30], "600 K": [-574, -377, -190, -61], "900 K": [-630, -432, -240, -88]}, "seebeck_coefficient_with_scattering_by_density_of_states_microvolt_per_K": {"300 K": [-433, -240, -80, 6], "600 K": [-520, -323, -138, -5], "900 K": [-569, -371, -179, -22]}, "seebeck_coefficient_by_axis_microvolt_per_K": {"a": {"300 K": [-482, -287, -116, -27], "600 K": [-573, -376, -188, -59], "900 K": [-628, -430, -238, -88]}, "b": {"300 K": [-485, -290, -119, -33], "600 K": [-578, -380, -192, -68], "900 K": [-636, -438, -246, -99]}, "c": {"300 K": [-482, -287, -117, null], "600 K": [-574, -377, -189, null], "900 K": [-629, -431, -239, null]}}, "conductivity_over_relaxation_time_1e18_per_ohm_m_s": {"300 K": [0.031, 0.3, 2.9, 21], "600 K": [0.028, 0.28, 2.7, 20], "900 K": [0.025, 0.25, 2.4, 18]}, "conductivity_over_relaxation_time_by_axis_1e18_per_ohm_m_s": {"a": {"300 K": [0.031, 0.31, 3.0, 20], "600 K": [0.029, 0.29, 2.8, 19], "900 K": [0.026, 0.25, 2.5, 18]}, "b": {"300 K": [0.019, 0.19, 1.9, 14], "600 K": [0.018, 0.18, 1.8, 13], "900 K": [0.017, 0.17, 1.6, 13]}, "c": {"300 K": [0.041, 0.41, 3.9, null], "600 K": [0.038, 0.38, 3.6, null], "900 K": [0.034, 0.34, 3.2, null]}}, "fermi_level_above_the_conduction_band_bottom_eV": {"300 K": [-0.08, -0.02, 0.07, 0.32], "600 K": [-0.22, -0.1, 0.04, 0.31], "900 K": [-0.38, -0.2, -0.01, 0.28]}, "conductivity_mass_in_electron_masses": {"300 K": [0.92, 0.93, 0.97, 1.4], "600 K": [1.0, 1.0, 1.0, 1.4], "900 K": [1.1, 1.1, 1.2, 1.6]}, "seebeck_mass_in_electron_masses": {"300 K": [0.92, 0.92, 0.94, 1.0], "600 K": [0.94, 0.94, 0.94, 1.0], "900 K": [0.96, 0.96, 0.97, 1.0]}, "highest_power_factor_over_relaxation_time_1e10_W_per_m_K2_s": {"300 K": 4.0, "600 K": 10, "900 K": 17}, "doping_at_that_power_factor_per_cm3": {"300 K": 8e+19, "600 K": 2e+20, "900 K": 3e+20}, "seebeck_coefficient_at_that_power_factor_microvolt_per_K": {"300 K": -132, "600 K": -146, "900 K": -152}, "gap_of_these_bands_eV": 6.39}, "structure": {"cell": {"a": 8.937, "b": 7.999, "c": 11.748}, "sites": [["Ca", "4a", 0, 0.0793, 0], ["Ca", "8b", 0.2318, 0.2217, 0.2684], ["H", "4a", 0, 0.3508, 0.7928], ["H", "4a", 0, 0.4105, 0.3339], ["H", "8b", 0.1088, 0.4879, 0.1932], ["H", "8b", 0.1245, 0.2405, 0.4523], ["H", "8b", 0.1623, 0.3356, 0.979], ["H", "8b", 0.1799, 0.1238, 0.5945], ["H", "8b", 0.2442, 0.3575, 0.5643], ["B", "4a", 0, -0.001, 0.7758], ["B", "4a", 0, 0.4931, 0.754], ["B", "8b", 0.2235, 0.2213, 0.5216], ["O", "4a", 0, 0.1233, 0.1932], ["O", "8b", 0.1329, 0.0485, 0.8241]], "relaxed_in": "r²SCAN", "starting_structure": "a calculated one from the Materials Project"}, "ground_state": {"method": "r²SCAN", "program": "dft", "energy_above_hull_meV_per_atom": 0, "magnetic_order": "none"}, "notes_on_the_results": {"notes": ["The bands are r²SCAN's, corrected by a fit to HSE06's own levels at 37 k-points. Near the edges the fit misses a point that is left out of it by about 2 meV, on average.", "The bands have a gap of 6.39 eV, against a gap of 5.22 eV in r²SCAN with spin–orbit coupling.", "Within 0.3 eV of their bottom, the conduction bands have minima at Γ (one valley).", "The sums count the calculated bands' states within 1.2 eV of the band edges, with BoltzTraP2's limit on the Fermi function's argument (fd._FD_XMAX) set to 60. For the second set, our script finds the mean squared velocity at each energy in bins of 0.005 meV, on up to eight randomly shifted k-meshes.", "BoltzTraP2 interpolated the bands from 297 k-points that symmetry leaves distinct, and misses further points near the edges by about 1 meV. The crystal's lattice planes lie up to 11.7 Å apart, so each k-point near a band edge was put on a line of 16 across the zone, at right angles to those planes. As a check, the sums were repeated with lines of half as many, and with a Fourier series that is smoother from one line to the next, each time with other random shifts. That changes the given tables of Seebeck coefficients and conductivities by 5% or less, with a coefficient's size taken as at least 86 μV/K and at most 500. Any that it changes by over 5%, or doesn't give, is null, as is an axis's coefficient wherever its conductivity is. So is any mass or power factor that rests on one, or itself changes by over 10%, or whose best doping isn't settled."]}, "run_times": {"this_property": ["r²SCAN+SOC single point with band energies, 4 runs (44 atoms, 32 k-points): from 29 s (bands at 4 k-points) to 95 s (bands at 52 k-points) on 16 vCPUs (AMD EPYC), summing to 3.7 min.", "Gaussian-process model of a hybrid's correction to the bands, 3 runs: 1 to 2 s each on 4 vCPUs (Intel Xeon), summing to 5 s.", "HSE06+SOC single point with band energies, 3 runs (44 atoms, 16 k-points, light settings): from 2.5 min (bands at 9 k-points) to 2.9 min (bands at 12 k-points) on 32 vCPUs (AMD EPYC), summing to 8.1 min.", "r²SCAN+SOC single point with band energies, 3 runs (44 atoms, 32 k-points): from 5.3 min (bands at 82 k-points) to 6.7 min (bands at 81 k-points) on 16 vCPUs (Intel Xeon), summing to 18 min.", "BoltzTraP2, band interpolation and Boltzmann transport, 3 runs (44 atoms, 38 bands): from 51 s (163 irreducible k-points) to 74 s (297 irreducible k-points) on 4 vCPUs (Intel Xeon), summing to 3.1 min.", "BoltzTraP2, band interpolation and search for valleys (44 atoms, 38 bands, 59 irreducible k-points): 4 s on 4 vCPUs (Intel Xeon).", "Together these used 10 vCPU-hours."]}}